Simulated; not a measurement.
{"formula": "Cs2SO4", "space_group": "Pnma", "property": "relaxed structure and ground state", "method": {"name": "optB86b-vdW", "program": "VASP 6.6.1", "in_general": "The crystal is relaxed with density functional theory in VASP, a plane-wave PAW code, using optB86b-vdW, a nonlocal van der Waals functional, with spin. DFT starts from a learned potential's guess (PET-MAD or PET-OMat) where that lies near the starting structure, and from the starting structure too where the guess goes far. A few collinear magnetic orders are tried wherever a moment survives, and the relaxation keeps the starting symmetry unless such an order lowers it. All this is at 0 K, for perfectly ordered crystals, without zero-point energy, spin–orbit coupling or a Hubbard U. VASP gives the energies, forces and stresses, and our own optimiser moves the atoms and the cell, with the stress corrected for the finite cutoff."}, "values": {"volume_Å3_per_atom": 19.88, "density_g_per_cm3": 4.32, "formation_energy_eV_per_atom": -2.014, "band_gap_eV": 5.41, "least_direct_gap_eV": 5.43, "magnetic_order": "none"}, "structure": {"cell": {"a": 8.223, "b": 6.218, "c": 10.887}, "sites": [["Cs", "4c", 0.0136, 0.25, 0.1977], ["Cs", "4c", 0.3268, 0.25, 0.9083], ["S", "4c", 0.2581, 0.25, 0.5831], ["O", "4c", 0.2026, 0.25, 0.4515], ["O", "4c", 0.4398, 0.25, 0.59], ["O", "8d", 0.1923, 0.053, 0.6456]], "relaxed_in": "optB86b-vdW", "starting_structure": "a measured one from the Crystallography Open Database", "before_relaxation": {"space_group": "Pnma", "cell": {"a": 8.239, "b": 6.256, "c": 10.937}, "sites": [["Cs", "4c", 0.0112, 0.25, 0.2015], ["Cs", "4c", 0.323, 0.25, 0.9094], ["S", "4c", 0.2594, 0.25, 0.5827], ["O", "4c", 0.2023, 0.25, 0.4546], ["O", "4c", 0.4374, 0.25, 0.5867], ["O", "8d", 0.1961, 0.0576, 0.6446]]}}, "measured": ["Measured at an unlisted temperature: a = 8.239 Å, b = 6.256 Å and c = 10.937 Å (Weber et al., Journal of Physics: Condensed Matter 1, 8543, 1989; COD 1530987). The relaxed volume is 1.2% smaller. In the measured cell, the relaxed fractional coordinates put every atom within 0.05 Å of its measured place."], "notes_on_the_results": {"notes": ["Relaxed Cs₂SO₄: space group Pnma, 28 atoms in the primitive cell, 19.88 Å³ per atom, 4.32 g/cm³", "Neighbours: Cs1 has 9 O at 3.03 to 3.34 Å. Cs2 has 11 O at 3.15 to 3.59 Å [2 more O at 4.29 Å]. S has 4 O at 1.50 Å. O1 has 1 S at 1.50 Å and 5 Cs at 3.03 to 3.45 Å. O2 has 1 S at 1.50 Å and 5 Cs at 3.18 to 3.59 Å. O3 has 1 S at 1.50 Å and 5 Cs at 3.05 to 3.30 Å. The shortest Cs–S distance is 3.55 Å.", "Formation energy: −2.014 eV per atom, from bcc Cs (space group Im-3m), orthorhombic S₈ (space group Fddd) and O₂ molecules.", "Magnetism: no moments survive from a start with parallel spins.", "Band gap (optB86b-vdW): 5.41 eV, indirect, from a point near k = (0, 0.26, 0) to Γ. At their nearest, the two edges' k-points lie 0.26 Å⁻¹ apart. The least direct gap is 5.43 eV, at Γ. Here k is in the reciprocal axes of the conventional cell."]}, "run_times": {"this_calculation": ["VASP, optB86b-vdW single point, 2 runs (28 atoms): 2.0 min (12 k-points, spin-polarised, light settings) and 2.3 min (54 k-points) on 32 vCPUs.", "The learned potential PET-OMat, finite-difference Hessian to precondition DFT's relaxation (28 atoms): 6 s on 4 vCPUs (AMD EPYC).", "VASP, optB86b-vdW relaxation (28 atoms, 12 k-points, 4 steps): 4.0 min on 32 vCPUs (Intel Xeon).", "VASP, optB86b-vdW single point with band energies (28 atoms, 24 k-points, bands at 54 k-points): 4.7 min on 32 vCPUs (Intel Xeon).", "Together these used 6.9 vCPU-hours."]}}